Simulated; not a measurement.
{"formula": "Ag2CuTeS4", "space_group": "I-4", "property": "orbital make-up of the electronic states", "method": {"name": "r²SCAN, with Löwdin's projections of the states", "program": "our DFT code", "known_error": "In our tests on 61 crystals, our DFT code and VASP agreed within 0.05 eV on a centre and 1 point on a share nine times in ten, but another choice of orbitals often changes a share by 10 to 60% of itself, and typically moves a centre by 0.1 eV, or by 0.3 for an early metal's d and 0.7 for a metal's p."}, "notes": ["Our DFT code projects the states on free atoms' orbitals, made orthogonal by Löwdin's method, and our own script averages over energy, so counts and shares are approximate.", "A shell's centre is the mean energy of the middle 80% of its filled states, over all its element's atoms, and its marks are the means around their 10% and 90% points. Its count includes its share of the bonds, so a formally empty shell has one too.", "Energies are from the Fermi level, and states are counted down to −12 eV, or −17 for Te 5s, Te 5p and S 3p. A shell may have gaps between its marks, so its centre is a mean and needn't be a level. Weight in a distant band can pull a mark far out, and the centre too.", "Densities of states are of both spins, and are converged to about 5%, except beside narrow peaks and in dips. Those at the Fermi level are averaged over about 0.1 eV, so beside a steep edge they take in its tail.", "The rest of the states lies in shells that aren't named, such as most elements' outer s, or in no orbital, as between the atoms. Most metals' empty p shells aren't projected on, so their neighbours' counts and shares take in part of that weight.", "These states are calculated without spin–orbit coupling, which would split Te 5p."], "structure": {"cell": {"a": 5.773, "c": 11.007}, "sites": [["Ag", "2a", 0, 0, 0], ["Ag", "2c", 0, 0.5, 0.25], ["Cu", "2b", 0, 0, 0.5], ["Te", "2d", 0, 0.5, 0.75], ["S", "8g", 0.2297, 0.2329, 0.6146]], "relaxed_in": "r²SCAN", "starting_structure": "a calculated one from the Alexandria database"}, "values": {"filled_shells": {"Ag 4d": {"electrons_per_atom": 9.8, "centre_eV": -3.7, "lower_mark_eV": -4.9, "upper_mark_eV": -1.9}, "Cu 3d": {"electrons_per_atom": 9.6, "centre_eV": -2.38, "lower_mark_eV": -4.2, "upper_mark_eV": -0.9}, "Te 5s": {"electrons_per_atom": 1.9, "centre_eV": -12.43, "lower_mark_eV": -15.3, "upper_mark_eV": -4.2}, "Te 5p": {"electrons_per_atom": 3.1, "centre_eV": null, "lower_mark_eV": null, "upper_mark_eV": -2.0}, "S 3p": {"electrons_per_atom": 4.7, "centre_eV": -3.59, "lower_mark_eV": -5.9, "upper_mark_eV": -0.7}}, "states_at_the_fermi_level_per_eV_per_atom": 0.55, "mean_states_per_eV_per_atom_in_ranges_from_the_fermi_level": {"−1.5 to 0 eV": 0.69, "−0.3 to 0 eV": 0.45, "0 to 0.3 eV": 0.38, "0 to 1.5 eV": 0.18}, "shares_at_the_fermi_level_percent": {"S 3p": 66, "Cu 3d": 12, "Te 5s": 9, "Ag 4d": 8, "Te 5p": 1, "the rest": 3}, "states_at_the_fermi_level_per_eV_per_atom_of_its_element": {"Ag 4d": 0.17, "Cu 3d": 0.54, "Te 5s": 0.4, "Te 5p": 0.058, "S 3p": 0.73}}, "ground_state": {"method": "r²SCAN", "program": "our DFT code", "energy_above_hull_meV_per_atom": 113, "magnetic_order": "none"}, "notes_on_the_results": {"notes": ["Part of Te 5p lies far down, among the s bands, which pull its lower mark down to −11.9 eV, and can pull its centre too, which comes out at −5.67 eV, so neither is given as a value.", "Within 1.5 eV of the Fermi level the density of states, per eV and atom and averaged over about 0.1 eV, is highest (0.97) at the upper end of that range. Unaveraged, it is under 0.002, as in a gap or a very light band, from about +0.37 to +1.07 eV."]}, "run_times": {"this_property": ["Our DFT code, r²SCAN single point with density of states (8 atoms, 7×7×7 k-mesh, 13×13×13 k-mesh for the density of states): 31 s on 16 vCPUs (AMD EPYC)."]}}